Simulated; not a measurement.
{"formula": "RbKV2O6", "space_group": "C2/c", "property": "relaxed structure and formation energy", "method": {"name": "r²SCAN", "program": "dft", "known_error": "On oxides and halides in our tests, it missed measured formation enthalpies by 0.07 eV per atom and volumes by 1% on average. Its competing phases and elements may have used any of our builds. Put on one zero, their energies agreed within 0.13 meV per atom in nine of ten, but about one magnetic run in fifty ended in another state."}, "notes": ["A learned potential took the relaxation's first steps, and DFT finished it. No distortion of lower symmetry was looked for, except any that an order of spins or orbitals brings, so the crystal may be unstable against one.", "The hull is built from a list of measured and predicted phases of these elements, in the same method. Most of those were relaxed by a learned potential and then loosely by DFT, which in a few left the potential's cell as it was.", "In our tests the cohesive energies of 22 transition metals missed by 0.4 eV per atom on average, and a compound carries its elements' errors in proportion.", "A label such as O1 counts that element's sites, in the structure's order.", "The formation energy is relative to bcc Rb, bcc K, bcc V and O₂ molecules.", "Our list of phases has no other structure of this formula, so none was compared.", "In a chromate or an alkali metal's vanadate, the gap in r²SCAN can be too wide, as four were by 15 to 23% in our tests."], "structure": {"cell": {"a": 10.943, "b": 11.813, "c": 5.501, "beta": 93.19}, "sites": [["Rb", "4e", 0, 0.1073, 0.25], ["K", "4e", 0, 0.692, 0.25], ["V", "8f", 0.2132, 0.4204, 0.2747], ["O", "8f", 0.1374, 0.3063, 0.1937], ["O", "8f", 0.1385, 0.1034, 0.726], ["O", "8f", 0.1705, 0.4644, 0.5719]], "relaxed_in": "r²SCAN", "before_relaxation": {"source": "a calculated one from the Alexandria database", "space_group": "C2/c", "cell": {"a": 11.215, "b": 11.902, "c": 5.721, "beta": 95.83}, "sites": [["Rb", "4e", 0, 0.1069, 0.25], ["K", "4e", 0, 0.6905, 0.25], ["V", "8f", 0.2118, 0.4207, 0.2702], ["O", "8f", 0.1367, 0.3039, 0.189], ["O", "8f", 0.1398, 0.1028, 0.7134], ["O", "8f", 0.1688, 0.4682, 0.5554]]}}, "values": {"formation_energy_eV_per_atom": -2.526, "energy_above_hull_meV_per_atom": 17, "cohesive_energy_eV_per_atom": 5.32, "band_gap_eV": 3.41, "gap_is_direct": false, "least_direct_gap_eV": 3.5, "density_g_per_cm3": 3.02, "volume_Å3_per_atom": 17.75, "magnetic_order": "none", "dimensions_of_bonding": 3, "is_polar": false, "nearest_neighbours_Å": {"V–O": 1.63, "K–O": 2.8, "Rb–O": 2.82}, "neighbours": {"Rb": "8 O (6 at 2.82 to 2.95 and 2 at 3.33 Å) [distorted RbO₈ cube; 2 more O at 3.78 Å]", "K": "6 O (2 at 2.80, 2 at 2.84 and 2 at 2.86 Å) [2 more O at 3.48 Å]", "V": "4 O at 1.63 to 1.81 Å [VO₄ tetrahedron, uneven bonds]", "O1": "1 V at 1.63 Å, 1 K at 2.80 Å and 1 Rb at 2.82 Å", "O2": "1 V at 1.65 Å, 1 K at 2.86 Å and 3 Rb (1 at 2.92, 1 at 2.95 and 1 at 3.33 Å)", "O3": "2 V at 1.80 and 1.81 Å (135° apart) and 1 K at 2.84 Å"}, "shortest_distances_of_other_pairs_Å": {"V–V": 3.33, "Rb–K": 3.63, "Rb–Rb": 3.74, "K–V": 3.84, "Rb–V": 3.85}, "lowest_mixture_of_other_formulas": [{"formula": "KVO3", "space_group": "Pbcm", "share_of_atoms": 0.5, "formation_energy_eV_per_atom": -2.543, "structure_is_from": "the Materials Project"}, {"formula": "RbVO3", "space_group": "Pbcm", "share_of_atoms": 0.5, "formation_energy_eV_per_atom": -2.543, "structure_is_from": "the Materials Project"}], "energy_above_that_mixture_meV_per_atom": 17}, "notes_on_the_results": {"notes": ["Through its 4 O, V shares corners with 2 V (V–O–V 135°). That count leaves out Rb and K.", "No moments survive from a start with parallel spins.", "The band gap is indirect, from the zone-boundary point k = (0, 1, 0) to Γ. The least direct gap lies at Γ. Here k is in the reciprocal axes of the conventional cell."]}, "run_times": {"relaxation_and_ground_state": ["The learned potential PET-OMat, first guess at the structure, which DFT may not use (20 atoms): 8 s on 4 vCPUs (Intel Xeon).", "r²SCAN single point (20 atoms, 24 k-points, spin-polarised): 24 s on 4 vCPUs (Intel Xeon).", "r²SCAN single point (20 atoms, 120 k-points): 14 s on 16 vCPUs (Intel Xeon).", "r²SCAN relaxation (20 atoms, 24 k-points, 9 steps): 9 s on 16 vCPUs (AMD EPYC).", "r²SCAN single point with band energies, 2 runs (20 atoms, 30 k-points): 9 s (bands at 64 k-points) and 12 s (bands at 29 k-points) on 16 vCPUs (Intel Xeon).", "Together these used 14 vCPU-minutes."]}}